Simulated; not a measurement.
{"formula": "CaNi4As3", "space_group": "P4/mmm", "property": "electron–phonon coupling and superconductivity", "method": {"name": "Harmonic phonons and their coupling to the electrons by linear response in r²SCAN, without spin–orbit coupling, and then the isotropic Eliashberg equations, with an assumed μ* of 0.13, the conventional value (arXiv:cond-mat/9604124), which we take at the phonons' root mean square energy", "program": "dft", "known_error": "In our tests on 39 superconductors it gave 0.3 to 5.5 times the measured transition temperature, and typically 1.3 times, on 20 its λ was typically 1.5 times the value inferred from experiment, and a few metals that hardly superconduct, or don't, got transitions of up to 12 K."}, "notes": ["The mesh of phonons stands for a supercell 11 Å wide. The electrons' smearing of 0.4 eV, with which the phonons were calculated, can hide a weak charge-density wave. For the sums over the Fermi surface, the phonons and their coupling were interpolated onto a much denser mesh.", "Spin fluctuations are left out, and if they are strong here they would lower the transition, or remove it.", "In our test, V and two compounds of Ni got three to five times their measured transitions, and other crystals that are rich in V, Cr or Ni may too.", "Our own script gets the gap at 0 K, which is Δ and not 2Δ, from the isotropic transition by Mitrović's fit, the coherence length from that gap, and the penetration depth from λ and the plasma energy, as means over directions for a crystal without defects."], "values": {"electron_phonon_coupling_lambda": 0.56, "lambda_by_the_element_that_moves": {"Ca": 0.03, "Ni": 0.31, "As": 0.23}, "three_lowest_branches_share_of_lambda_percent": 40, "most_strongly_coupled_share_of_the_zone_that_gives_half_of_lambda_percent": 41, "superconducting_temperature_K": 1.5, "superconducting_temperature_at_other_mu_star_K": {"0.10": 2.3, "0.16": 0.88}, "superconducting_temperature_anisotropic_K": 1.7, "superconducting_temperature_by_mcmillans_formula_K": 1.7, "superconducting_temperature_by_allen_and_dynes_formula_K": 1.8, "superconducting_gap_meV": 0.23, "gap_spread_percent": 60, "london_penetration_depth_nm": 55, "coherence_length_nm": 240, "sommerfeld_coefficient_with_phonon_enhancement_mJ_per_K2_per_mol_of_formula_units": 21, "states_of_both_spins_at_fermi_level_per_eV_per_atom": 0.71, "plasma_energy_eV": 4.5, "root_mean_square_fermi_speed_1e6_m_per_s": 0.41, "coupling_weighted_logarithmic_mean_phonon_energy_meV": 12, "coupling_weighted_root_mean_square_phonon_energy_meV": 16, "lambda_times_mean_square_phonon_energy_meV2": 140, "phonon_energy_below_which_half_of_lambda_lies_meV": 11, "highest_phonon_energy_meV": 32}, "structure": {"cell": {"a": 3.988, "c": 7.609}, "sites": [["Ca", "1a", 0, 0, 0], ["Ni", "4i", 0, 0.5, 0.3291], ["As", "1b", 0, 0, 0.5], ["As", "2h", 0.5, 0.5, 0.172]], "relaxed_in": "r²SCAN", "starting_structure": "a calculated one from the Alexandria database"}, "ground_state": {"method": "r²SCAN", "program": "dft", "energy_above_hull_meV_per_atom": 48, "magnetic_order": "none"}, "notes_on_the_results": {"notes": ["The anisotropic transition temperature is from equations that let the gap vary over the Fermi surface, and follow the density of states away from the Fermi level. At a quarter of that temperature, the middle 90% of the states at the Fermi level have gaps of 0.19 to 0.34 meV, a spread of 60% of their mean.", "With an eighth of the points on the mesh for the Fermi surface, λ comes out within 1%, and the transition within 0.1 K. The full mesh's density of states is within 3% of the converged one. The phonons' own mesh wasn't refined. At q = (0, 0, 0.5), q = (0.5, 0, 0.5) and q = (0.5, 0.5, 0.5) in the reciprocal axes of the cell that is given, where a distortion would double the primitive cell, the phonons are merely interpolated, so an instability there could be missed."]}, "run_times": {"this_property": ["r²SCAN single point, 2 runs (8 atoms): 6 s (64 k-points) and 12 s (810 k-points) on 4 vCPUs (Intel Xeon).", "r²SCAN relaxation (8 atoms, 294 k-points, 2 steps): 12 s on 4 vCPUs (Intel Xeon).", "r²SCAN DFPT electron–phonon coupling with its ground state, Boltzmann resistivity and Eliashberg equations (8 atoms, 216 k-points, 8-point q-mesh, 4,096-point fine k- and q-mesh): 21 min on 60 vCPUs (Intel Xeon).", "Together these used 21 vCPU-hours."]}}